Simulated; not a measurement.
{"material": "monolayer h-BN on PdBi₂", "family": "monolayer boron nitride on conductors", "design": {"channel": "h-BN", "contact": "PdBi2", "face": null}, "system": "monolayer h-BN on PdBi₂", "channel": "h-BN", "contact": "PdBi₂", "contact_structure": "β", "contact_face": "(001)", "method": "One unstrained sheet on a slab of the contact, relaxed in r²SCAN+rVV10 by our DFT code, with 0.1 eV of Gaussian smearing, from a structure that the learned potential PET-MAD had chosen and relaxed. The free sheet's HSE06 band edges, with spin–orbit shifts from r²SCAN in VASP, are placed by the electrostatic potential at the sheet's innermost atoms. The values are the cells' weighted mean.", "check_against_measurements": {"summary": "Against published spectra on nine clean conductors (graphite, and faces of Cu, Ni, Pt, Ir, Rh and Ru, such as those of Fernandez et al.), the hole barriers were all too low, by 0.49 eV on average. The change from one contact to another was 0.40 eV off (root mean square), against 0.93 for predicting no change, or 0.39 against 0.52 without Ni. Rh counts at the upper of its two bands, and Ru at an upper band that was read by eye from a figure of Brugger et al. (2008). With the value that they state, the change is 1.14 eV off, against 1.44. A tenth measured contact gave no result. The other properties, the metallic compounds and the layered conductors but graphite weren't compared. These figures are from single relaxations, with no second start close to the contact.", "properties": {"hole barrier": {"bar": "missed, with an error in a change of 1.14 eV if Ru counts at its source's own value, against a bar of 0.40 and 1.44 for predicting no change, though the least resolved change rests on the 0.40 eV that its upper band gives", "least_change_taken_as_resolved": "0.4 eV"}}}, "known_limit": "A grown sheet's large moiré, with its tightly and loosely bound regions, isn't represented. Free h-BN's calculated conduction edge lies at Γ and near the vacuum level, so it is probably a diffuse state outside the sheet, which a contact would move. It was shifted rigidly all the same. The barrier to the sheet's own band at K is about 0.5 eV higher.", "limits": "This is an ideal, clean and static contact to an undoped sheet, unlike a metal that is evaporated straight onto one. The free sheet's edges are moved rigidly, which leaves out the contact's screening of the gap and the mixing of their states. Barriers read from transistors can be far lower. Only pure Fe, Co and Ni have spin, and no charge density wave is looked for, though a contact's free top layer can relax into one. The sheet can shift one thin slab's work function by up to about 0.3 eV.", "definitions": "The electron barrier is the sheet's conduction edge less the Fermi level, and the hole barrier the Fermi level less its valence edge. The spacing is between the two facing planes of atoms. The work of separation parts the two without letting either relax.", "free_sheet": {"structure": "honeycomb", "lattice_A": [2.499, 2.499], "ionisation_energy_eV": 6.576, "electron_affinity_eV": 0.955}, "values": {"electron_barrier_eV": 2.463, "hole_barrier_eV": 3.158, "work_function_of_slab_underside_eV": 3.823, "vacuum_level_change_on_adding_sheet_eV": -0.334, "rigid_work_of_separation_J_per_m2": 0.283, "spacing_between_outer_planes_A": 3.702}, "cells": [{"contact_thickness": "2 layers", "contact_strains": [0.0209, -0.0177], "area_A2": 113.61, "weight": 1, "values": {"electron_barrier_eV": 2.463, "hole_barrier_eV": 3.158, "work_function_of_slab_underside_eV": 3.823, "vacuum_level_change_on_adding_sheet_eV": -0.334, "rigid_work_of_separation_J_per_m2": 0.283, "spacing_between_outer_planes_A": 3.702}, "largest_force_eV_per_A": 0.021, "structure_from_learned_potential": {"cell_A": [[-1.25, 6.494, 0.0], [-16.246, -6.494, 0.0], [0.0, 0.0, 27.78]], "symbols": ["B", "N", "B", "N", "B", "N", "B", "N", "B", "N", "B", "N", "B", "N", "B", "N", "B", "N", "B", "N", "B", "N", "B", "N", "B", "N", "B", "N", "B", "N", "B", "N", "B", "N", "B", "N", "B", "N", "B", "N", "B", "N", "Bi", "Bi", "Bi", "Bi", "Bi", "Bi", "Bi", "Bi", "Bi", "Bi", "Pd", "Pd", "Pd", "Pd", "Pd", "Pd", "Pd", "Pd", "Pd", "Pd", "Bi", "Bi", "Bi", "Bi", "Bi", "Bi", "Bi", "Bi", "Bi", "Bi", "Bi", "Bi", "Bi", "Bi", "Bi", "Bi", "Bi", "Bi", "Bi", "Bi", "Pd", "Pd", "Pd", "Pd", "Pd", "Pd", "Pd", "Pd", "Pd", "Pd", "Bi", "Bi", "Bi", "Bi", "Bi", "Bi", "Bi", "Bi", "Bi", "Bi"], "positions_A": [[-16.893, 0.982, 20.774], [-16.892, 2.423, 20.77], [-18.143, 3.145, 20.78], [-18.144, 4.59, 20.768], [-14.395, 0.981, 20.742], [-14.395, 2.425, 20.721], [-15.645, 3.145, 20.746], [-15.646, 4.59, 20.734], [-16.896, 5.311, 20.755], [-16.896, 6.753, 20.753], [-13.145, 3.145, 20.708], [-13.146, 4.587, 20.698], [-14.395, 5.31, 20.719], [-14.394, 6.752, 20.722], [-10.645, 3.143, 20.72], [-10.646, 4.587, 20.728], [-11.896, 5.309, 20.716], [-11.894, 6.752, 20.711], [-13.145, 7.473, 20.713], [-13.145, 8.917, 20.702], [-8.147, 3.144, 20.749], [-8.145, 4.587, 20.756], [-9.397, 5.308, 20.746], [-9.394, 6.751, 20.737], [-10.644, 7.472, 20.727], [-10.644, 8.915, 20.724], [-6.893, 5.308, 20.755], [-6.895, 6.75, 20.743], [-8.144, 7.471, 20.75], [-8.146, 8.915, 20.749], [-4.395, 5.308, 20.755], [-4.397, 6.752, 20.748], [-5.647, 7.473, 20.742], [-5.647, 8.917, 20.734], [-6.897, 9.638, 20.744], [-6.895, 11.08, 20.744], [-1.899, 5.309, 20.773], [-1.899, 6.754, 20.772], [-3.149, 7.476, 20.762], [-3.148, 8.917, 20.761], [-4.396, 9.638, 20.755], [-4.396, 11.081, 20.758], [0.033, -0.0, 17.234], [-3.396, -0.628, 17.079], [-6.788, -1.253, 17.231], [-10.103, -1.914, 17.121], [-13.569, -2.604, 17.099], [-0.605, 3.246, 17.174], [-4.008, 2.623, 17.051], [-7.426, 1.986, 17.199], [-10.691, 1.348, 17.095], [-14.166, 0.642, 17.115], [-14.954, -4.609, 15.404], [-1.851, 1.274, 15.431], [-5.521, 0.643, 15.433], [-8.654, -0.012, 15.408], [-12.13, -0.631, 15.423], [-15.596, -1.27, 15.403], [-2.496, 4.624, 15.431], [-6.157, 3.915, 15.434], [-8.05, -3.131, 15.41], [-11.509, -3.881, 15.424], [0.014, 0.004, 13.588], [-3.388, -0.628, 13.765], [-6.76, -1.262, 13.594], [-10.118, -1.915, 13.688], [-13.556, -2.595, 13.708], [-0.626, 3.248, 13.642], [-4.002, 2.623, 13.785], [-7.399, 1.982, 13.64], [-10.701, 1.341, 13.716], [-14.144, 0.659, 13.687], [-2.624, 4.546, 10.473], [-5.999, 3.896, 10.473], [-8.123, -3.247, 10.473], [-11.497, -3.896, 10.473], [-14.872, -4.546, 10.473], [-2.0, 1.299, 10.473], [-5.374, 0.649, 10.473], [-8.748, 0.0, 10.473], [-12.122, -0.649, 10.473], [-15.496, -1.299, 10.473], [0.0, 0.0, 8.721], [-3.374, -0.649, 8.721], [-6.748, -1.299, 8.721], [-10.123, -1.948, 8.721], [-13.497, -2.598, 8.721], [-0.625, 3.247, 8.721], [-3.999, 2.598, 8.721], [-7.373, 1.948, 8.721], [-10.748, 1.299, 8.721], [-14.122, 0.649, 8.721], [-2.624, 4.546, 7.0], [-5.999, 3.896, 7.0], [-8.123, -3.247, 7.0], [-11.497, -3.896, 7.0], [-14.872, -4.546, 7.0], [-2.0, 1.299, 7.0], [-5.374, 0.649, 7.0], [-8.748, 0.0, 7.0], [-12.122, -0.649, 7.0], [-15.496, -1.299, 7.0]]}, "structure_after_dft": {"cell_A": [[-1.25, 6.494, 0.0], [-16.246, -6.494, 0.0], [0.0, 0.0, 27.78]], "symbols": ["B", "N", "B", "N", "B", "N", "B", "N", "B", "N", "B", "N", "B", "N", "B", "N", "B", "N", "B", "N", "B", "N", "B", "N", "B", "N", "B", "N", "B", "N", "B", "N", "B", "N", "B", "N", "B", "N", "B", "N", "B", "N", "Bi", "Bi", "Bi", "Bi", "Bi", "Bi", "Bi", "Bi", "Bi", "Bi", "Pd", "Pd", "Pd", "Pd", "Pd", "Pd", "Pd", "Pd", "Pd", "Pd", "Bi", "Bi", "Bi", "Bi", "Bi", "Bi", "Bi", "Bi", "Bi", "Bi", "Bi", "Bi", "Bi", "Bi", "Bi", "Bi", "Bi", "Bi", "Bi", "Bi", "Pd", "Pd", "Pd", "Pd", "Pd", "Pd", "Pd", "Pd", "Pd", "Pd", "Bi", "Bi", "Bi", "Bi", "Bi", "Bi", "Bi", "Bi", "Bi", "Bi"], "positions_A": [[-16.899, 0.986, 20.744], [-16.899, 2.429, 20.743], [-18.149, 3.151, 20.739], [-18.149, 4.594, 20.745], [-14.4, 0.986, 20.738], [-14.4, 2.429, 20.74], [-15.65, 3.15, 20.737], [-15.65, 4.594, 20.739], [-16.899, 5.315, 20.739], [-16.899, 6.758, 20.743], [-13.15, 3.15, 20.735], [-13.15, 4.593, 20.739], [-14.4, 5.315, 20.738], [-14.4, 6.758, 20.744], [-10.65, 3.15, 20.743], [-10.65, 4.593, 20.755], [-11.9, 5.315, 20.746], [-11.9, 6.758, 20.75], [-13.15, 7.479, 20.741], [-13.15, 8.922, 20.738], [-8.152, 3.15, 20.753], [-8.151, 4.593, 20.76], [-9.401, 5.315, 20.752], [-9.401, 6.758, 20.746], [-10.65, 7.479, 20.743], [-10.651, 8.922, 20.746], [-6.901, 5.315, 20.748], [-6.902, 6.758, 20.746], [-8.151, 7.479, 20.746], [-8.151, 8.923, 20.758], [-4.402, 5.315, 20.744], [-4.402, 6.758, 20.752], [-5.652, 7.48, 20.748], [-5.652, 8.923, 20.756], [-6.902, 9.644, 20.752], [-6.902, 11.087, 20.749], [-1.903, 5.315, 20.744], [-1.903, 6.758, 20.753], [-3.153, 7.48, 20.748], [-3.153, 8.923, 20.746], [-4.402, 9.644, 20.745], [-4.402, 11.087, 20.744], [-0.0, 0.004, 17.05], [-3.367, -0.648, 17.041], [-6.754, -1.296, 17.052], [-10.118, -1.946, 17.046], [-13.494, -2.593, 17.036], [-0.618, 3.25, 17.042], [-3.994, 2.601, 17.037], [-7.366, 1.952, 17.044], [-10.738, 1.305, 17.046], [-14.114, 0.652, 17.042], [-14.871, -4.552, 15.298], [-1.984, 1.297, 15.296], [-5.376, 0.637, 15.297], [-8.745, -0.002, 15.297], [-12.111, -0.635, 15.298], [-15.501, -1.29, 15.298], [-2.61, 4.556, 15.295], [-6.01, 3.91, 15.298], [-8.118, -3.238, 15.297], [-11.488, -3.898, 15.297], [0.005, 0.003, 13.551], [-3.368, -0.648, 13.56], [-6.751, -1.296, 13.55], [-10.124, -1.946, 13.559], [-13.491, -2.592, 13.566], [-0.62, 3.249, 13.556], [-3.992, 2.6, 13.569], [-7.371, 1.952, 13.561], [-10.74, 1.304, 13.557], [-14.115, 0.654, 13.559], [-2.624, 4.546, 10.591], [-5.999, 3.896, 10.591], [-8.123, -3.247, 10.591], [-11.497, -3.896, 10.591], [-14.872, -4.546, 10.591], [-2.0, 1.299, 10.591], [-5.374, 0.649, 10.591], [-8.748, 0.0, 10.591], [-12.122, -0.649, 10.591], [-15.496, -1.299, 10.591], [0.0, 0.0, 8.85], [-3.374, -0.649, 8.85], [-6.748, -1.299, 8.85], [-10.123, -1.948, 8.85], [-13.497, -2.598, 8.85], [-0.625, 3.247, 8.85], [-3.999, 2.598, 8.85], [-7.373, 1.948, 8.85], [-10.748, 1.299, 8.85], [-14.122, 0.649, 8.85], [-2.624, 4.546, 7.105], [-5.999, 3.896, 7.105], [-8.123, -3.247, 7.105], [-11.497, -3.896, 7.105], [-14.872, -4.546, 7.105], [-2.0, 1.299, 7.105], [-5.374, 0.649, 7.105], [-8.748, 0.0, 7.105], [-12.122, -0.649, 7.105], [-15.496, -1.299, 7.105]]}}], "run_times": ["starting structure from the learned potential PET-MAD (102 atoms): 51 s on 16 vCPUs (Intel Xeon).", "r²SCAN+rVV10 relaxation in our DFT code (102 atoms): 470 s on 60 vCPUs (AMD EPYC).", "r²SCAN+rVV10 single point in our DFT code (102 atoms): 103 s on 60 vCPUs (AMD EPYC).", "r²SCAN+rVV10 single points on the whole and its two parts in our DFT code (102 atoms): 150 s on 60 vCPUs (AMD EPYC)."]}